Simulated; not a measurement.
{"formula": "RbH", "space_group": "Fm-3m", "property": "point defect", "of": {"defect": "interstitial Cu"}, "method": {"name": "HSE06 supercell at one k-point, with the atoms held where r²SCAN+rVV10 left them after a search in PBEsol, and corrected for its size", "program": "VASP 6.6.1, with our DFT code for the band gap and the permittivities, and pydefect 0.10.1 for the correction", "known_error": "Twelve levels of V to Ni in five semiconductors, none an oxide or halide, lay 0.2 eV too near the valence band on average and up to 0.75."}, "notes": ["Charges from +3 to −1 were calculated, in a supercell of 54 atoms whose images lie 12.6 Å apart. There, at one mean-value k-point, away from Γ, VASP relaxed ten defect structures with PBEsol, and then, with r²SCAN+rVV10, the best at each charge that the defect held. A relaxation stops, often at its first step in the second functional, once it is predicted to gain under 4 meV more in the first or 8 meV in the second, and that gain is counted. One that runs out of steps may have up to 50 meV left. The size correction (after Kumagai and Oba) uses a static permittivity of 7.2.", "VASP then ran HSE06 on five of the defect's structures and on the perfect cell, with the atoms held. Those are the states that were stable in r²SCAN or might become so, with any other spin that lay lowest in PBEsol but that neither of the two could hold, and the hybrid hasn't tested any other charge. The valence-band top is the perfect cell's highest level, moved by r²SCAN's step from its k-point to the true top, and the gap of 3.9 eV is HSE06's by our DFT code.", "Each charge's spin was chosen at a k-point that splits degenerate levels, and in PBEsol unless another came close there, so a higher one may be the true one. Only its likeliest places were calculated, so a lower one may have been missed. Only the nearest neighbours are listed, so longer bonds may be left out.", "The remaining notes are on the crystal's structure and ground state.", "The gap in r²SCAN+rVV10 is typically 20 to 30% too narrow, by our tests."], "caution": "Some of these results are doubtful; see the notes after them.", "structure": {"cell": {"a": 5.948}, "sites": [["Rb", "4a", 0, 0, 0], ["H", "4b", 0.5, 0.5, 0.5]], "relaxed_in": "r²SCAN+rVV10", "starting_structure": "a measured one, of the deuterated compound, from the Crystallography Open Database"}, "values": {"host_band_gap_eV": 3.9, "stable_charges": [3, 2, 1, 0, -1], "transition_levels": [{"charges": "+3/+2", "above_valence_band_eV": 0.16, "below_conduction_band_eV": 3.74}, {"charges": "+2/+1", "above_valence_band_eV": 0.43, "below_conduction_band_eV": 3.47}, {"charges": "+1/0", "above_valence_band_eV": 3.84, "below_conduction_band_eV": 0.06}, {"charges": "0/-1", "above_valence_band_eV": 3.89, "below_conduction_band_eV": 0.01}]}, "ground_state": {"method": "r²SCAN+rVV10", "program": "our DFT code", "energy_above_hull_meV_per_atom": 0, "magnetic_order": "none"}, "notes_on_the_results": {"notes": ["As the Fermi level rises through the gap, the defect's charge goes from +3 to +2, then +1, then 0, then −1. (+3/+2) lies 0.16 eV above the valence-band top and 3.74 eV below the conduction-band bottom. (+2/+1) lies 0.43 eV above the valence-band top and 3.47 eV below the conduction-band bottom. (+1/0) lies 3.84 eV above the valence-band top and 0.06 eV below the conduction-band bottom. (0/−1) lies 3.89 eV above the valence-band top and 0.01 eV below the conduction-band bottom.", "Counting from the valence-band top, the study from r²SCAN+rVV10's energies, in the same gap, has (+3/+2) at 0.11 eV; (+2/+1) at 0.37 eV; (+1/0) at 3.79 eV.", "At a charge of +1, it has 4 H at 1.70 Å, and 4 H atoms have moved 0.9 Å towards it. At a charge of +2, with one unpaired electron and 71% of the atoms' spin on one Cu, it has 4 H at 1.61 Å, and 4 H atoms have moved 1.0 to 1.1 Å towards it. At a charge of 0, with one unpaired electron and 63% of the atoms' spin on one Cu and seven Rb, it has 2 H at 1.57 Å, and 2 Rb atoms have moved 0.6 to 0.8 Å away from it. At a charge of +3, it has 4 H at 1.48 to 1.51 Å, and 2 H atoms have moved 2.8 to 3.4 Å off their sites. At a charge of −1, it has 2 H at 2.72 Å and 4 Rb at 2.83 to 3.22 Å, and one Rb atom has moved 1.3 Å away from it.", "Where Cu has a partly filled d or f shell, its levels are less sure, since its structures and spins come from semilocal functionals, and a hybrid too can misplace such a shell. That near the valence-band top, and at so high a charge, (+3/+2) may not lie in the gap at all, given the error of the correction for the cell's size.", "The charge 0 is stable by only 0.03 eV, which is within this method's error, so it may not be stable at all. The level (0/−1) lies so near the conduction-band bottom that the charge −1 may not be stable. In the study in r²SCAN, the last hole at a charge of +3 and +2 is bound hardly more deeply, if at all, than one that traps itself in the perfect crystal, which gains 0.61 eV with its self-interaction avoided. So it may belong or pass to the host, and those charges may not be stable. HSE06 often makes so wide a gap too narrow, by a few tenths of an eV or, in the widest, by over 2 eV, so levels may lie further from one edge or both than is given, and one just inside the true gap may be missed.", "The remaining notes are on the crystal's structure and ground state.", "Learned potentials relaxed some other structures of this formula and put them higher, and DFT didn't calculate them, so one may still be lower."]}, "run_times": {"this_property": ["Our DFT code, r²SCAN single point, 2 runs (2 atoms): 3 s (6×6×6 k-mesh) and 4 s (9×9×9 k-mesh) on 4 vCPUs (AMD EPYC).", "Our DFT code, r²SCAN single point with band energies, 2 runs (2 atoms, 6×6×6 k-mesh): 4 s (bands at 47 k-points) and 4 s (bands at 3 k-points) on 4 vCPUs.", "Our DFT code, HSE06 single point with band energies (2 atoms, 5×5×5 k-mesh, bands at 1 k-point): 5 s on 16 vCPUs (AMD EPYC).", "Our DFT code, r²SCAN single point with band energies (2 atoms, 7×7×7 k-mesh, bands at 4 k-points): 4 s on 4 vCPUs (AMD EPYC).", "Our DFT code, r²SCAN DFPT Γ-point phonons, permittivity and Born charges with their ground state (2 atoms, 6×6×6 k-mesh, further k-points of its own for the field's response): 8 s on 4 vCPUs (AMD EPYC).", "pydefect, finite-size charge corrections, 16 runs: 2 to 3 s each on 4 vCPUs, summing to 34 s.", "Its runs, timed or not, include those on the perfect crystal, and the semilocal search for the defect's structures."]}}